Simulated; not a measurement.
{"formula": "RaPb2Br6", "space_group": "P-31m", "property": "band gap", "method": {"name": "HSE06, without phonons or spin–orbit coupling, but for the values that name the coupling", "program": "dft", "known_error": "In our tests on 56 compounds of Tl, Pb or Bi, HSE06 without spin–orbit coupling missed the measured gap by 0.5 eV on average, and was usually too wide."}, "notes": ["The change that spin–orbit coupling makes to the gap is from HSE06 made self-consistent with it.", "If this is a halide perovskite, its gap with the coupling is far too narrow: in our tests by 0.5 eV with germanium, and in static cubic cells by 1.1 to 2.1 with tin and 1.5 with lead.", "The remaining notes are on the crystal's structure and ground state.", "Nearly all the compounds of Ra from which the hull is built are copies of like elements' compounds, so a missing competing phase is likelier than usual."], "structure": {"cell": {"a": 7.696, "c": 7.024}, "sites": [["Ra", "1a", 0, 0, 0], ["Pb", "2d", "1/3", "2/3", 0.5], ["Br", "6k", 0.3619, 0, 0.2515]], "relaxed_in": "r²SCAN+rVV10", "starting_structure": "a guess, made by putting other elements into another crystal's structure, with its cell estimated from like compounds, by learned potentials and a fit to DFT's volumes"}, "values": {"band_gap_eV": 4.06, "gap_type": "direct", "valence_top_at": "A", "conduction_bottom_at": "A", "least_direct_gap_eV": 4.06, "band_gap_with_spin_orbit_eV": 3.41, "least_direct_gap_with_spin_orbit_eV": 3.41}, "ground_state": {"method": "r²SCAN+rVV10", "program": "dft", "energy_above_hull_meV_per_atom": 79, "band_gap_eV": 3.62, "band_gap_with_spin_orbit_eV": 2.96, "magnetic_order": "none"}, "run_times": {"this_property": ["HSE06 single point with band energies, 2 runs (9 atoms): 18 s (12 k-points, bands at 1 k-point) and 26 s (3×3×3 k-mesh, bands at 4 k-points) on 16 vCPUs (Intel Xeon).", "HSE06+SOC single point with band energies (9 atoms, 12 k-points, bands at 1 k-point): 2.5 min on 32 vCPUs (Intel Xeon).", "Together these used 93 vCPU-minutes."]}}